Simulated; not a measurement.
{"formula": "Ca2NiZn2", "space_group": "Ibam", "property": "optical response and colour of a metal", "method": {"name": "r²SCAN", "program": "dft", "known_error": "In our tests on 21 metals, its reflectance near 633 nm missed the measured one by 4 percentage points in the median, but by 19 to 28 in copper, TiN and AuAl₂, and in an earlier test by 38 in VN."}, "notes": ["The spectrum is that of independent particles, without local fields or spin–orbit coupling. The free electrons' damping isn't calculated, but taken as 0.1 eV. The transitions between bands are smeared by 0.1 eV, and their lifetimes, which would smooth peaks and dips, are left out.", "A reflectance is a flat surface's at normal incidence, and the colour is that of its mirror reflection in daylight. They and ε are means over polarisations. The film is free-standing and has that mean ε, and the sunlight is AM1.5G. The sphere is far smaller than the wavelength, and a value for a range is a mean over photon energy.", "The lowest plasmon is taken as the first energy at which ε₁ rises through zero with an ε₂ under 2, or under 5 if that zero is sharp. The strongest peak of energy loss can lie far higher. Over 8 eV ε₁ often grazes zero, so the plasmon can be many eV wide, and another zero could have counted. Its energy hasn't been tested against measurement."], "structure": {"cell": {"a": 6.323, "b": 12.53, "c": 5.978}, "sites": [["Ca", "8j", 0.2041, 0.3579, 0], ["Ni", "4a", 0, 0, 0.25], ["Zn", "8j", 0.2029, 0.1062, 0]], "relaxed_in": "r²SCAN", "starting_structure": "a calculated one from the Alexandria database"}, "values": {"unscreened_plasma_energy_of_free_electrons_eV": 2.37, "least_unscreened_plasma_energy_over_polarisations_eV": 1.93, "polarisation_of_plasmon_and_onset": "along c", "lowest_plasmon_eV": 10.69, "interband_onset_eV": null, "reflectance_percent": {"450 nm": 52, "550 nm": 52, "633 nm": 57, "650 nm": 59}, "permittivity_at_633_nm": {"ε1": -5.5, "ε2": 10}, "interband_ε2": {"0.5 eV": 87, "0.75 eV": 68, "1 eV": 35, "1.25 eV": 23, "1.5 eV": 15, "2 eV": 10, "3 eV": 7.0, "5 eV": 3.9}, "plasmonic_quality_−ε1/ε2_at_633_nm": 0.55, "colour_CIELAB": {"L*": 78, "a*": 2, "b*": 1, "C*": 2}, "sunlight_absorbed_by_an_opaque_piece_percent": 36, "daylight_through_a_10_nm_film_percent": 39, "width_of_hyperbolic_range_eV": 0.0, "absorption_of_a_small_sphere_in_water_um2_per_um3": {"400 to 700 nm": 29, "700 to 1350 nm": 6.3}, "mean_interband_ε2_from_800_to_2500_nm": 44}, "ground_state": {"method": "r²SCAN", "program": "dft", "energy_above_hull_meV_per_atom": 67, "magnetic_order": "none"}, "notes_on_the_results": {"notes": ["The free electrons' plasma energy is 2.37 eV (1.9 along a, 1.9 along b and 3.1 along c). The plasmon is given for light polarised along c, where the crystal conducts best. With the transitions between bands, the lowest plasmon lies at 10.69 eV, where that polarisation's ε₁ rises through zero and ε₂, with the free electrons' part, is 0.60.", "Up to 8 eV, the mean ε₂ of the transitions between bands has a local peak of 4.0 at 4.6 eV. For light polarised along c, the ε₂ of the transitions between bands is already over 1 at 0.3 eV, the lowest energy that is looked at, so no onset is given. A clear window, in which it stays under 1 just above the plasmon, is looked for only where the plasmon lies under 5 eV.", "At 633 nm, depending on the polarisation, it reflects 56% along a, 55% along b and 59% along c, a contrast of 4 points.", "Between 0.5 and 5 eV, a small sphere of it in water absorbs with its most prominent peak at 3.87 eV, where its cross-section for each volume is 107 μm² per μm³ and ε is −2.8 + 2.6i for the polarisation that absorbs most. The sphere's plasmon needs ε₁ near −3.5 and a small ε₂.", "From 0.3 eV, the lowest energy that is looked at, to 0.76 eV, ε₁ is negative for one polarisation and positive for another, and that is the widest of several such stretches. But to count as hyperbolic it has to be larger in size than ε₂ in both, and no such range is 0.05 eV wide. Within that stretch it comes nearest at 0.53 eV, where ε is 41 + 102i along a, 52 + 79i along b and −65 + 100i along c.", "The remaining notes are on the crystal's structure and ground state.", "Another structure of this formula, one from Alexandria in space group C2/m, lies 57 meV per atom below the crystal."]}, "run_times": {"this_property": ["r²SCAN single point with independent-particle optics (10 atoms, 256 k-points, 162 bands, k·p interpolation between the k-points): 2.8 min on 4 vCPUs (Intel Xeon)."]}}